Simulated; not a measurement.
{"formula": "ZnC4N6", "space_group": "Pnma", "property": "Seebeck coefficient against doping and temperature", "of": {"carriers": "holes"}, "method": {"name": "Boltzmann equation at a constant relaxation time, on r²SCAN's bands with spin–orbit coupling and without rVV10", "program": "The DFT code and BoltzTraP2 26.3.1", "known_error": "In our only tests with gaps over 1 eV in r²SCAN, on three oxides and TiCoSb, whose gaps reach 2.2 eV, it fell short of all 14 measured coefficients, typically by a third."}, "notes": ["BoltzTraP2 interpolated the bands from 104 k-points that symmetry leaves distinct, and misses further points near the edges by about 1 meV.", "Each mass is that of one parabolic band with as many holes and the same conductivity or Seebeck coefficient.", "While one sign of carrier conducts, the coefficient depends on how the relaxation time changes with energy, and not on its length. The second set of values has scattering in proportion to the density of states, which in doped crystals missed measurements by more, nearly always falling short, and sometimes had the wrong sign.", "Doping only moves the Fermi level in the static crystal's bands, which is crude at 10²¹ per cm³. Phonon drag and polarons are left out, and whether the crystal can be so doped or so heated isn't calculated.", "The remaining notes are on the crystal's structure and ground state.", "The gap in r²SCAN+rVV10 is typically 20 to 30% too narrow, by our tests."], "caution": "Some of these results are doubtful; see the notes after them.", "structure": {"cell": {"a": 7.659, "b": 7.6, "c": 11.332}, "sites": [["Zn", "4c", 0.2163, 0.25, 0.1558], ["C", "4c", 0.0643, 0.25, 0.478], ["C", "4c", 0.3627, 0.25, 0.4724], ["C", "8d", 0.2258, 0.1007, 0.7755], ["N", "4c", 0.0042, 0.25, 0.0649], ["N", "4c", 0.1612, 0.25, 0.8039], ["N", "4c", 0.2155, 0.25, 0.5259], ["N", "4c", 0.4188, 0.25, 0.0525], ["N", "8d", 0.2261, 0.0425, 0.2569]], "relaxed_in": "r²SCAN+rVV10", "starting_structure": "a measured one from the Crystallography Open Database"}, "values": {"net_doping_per_cm3": [1e+18, 1e+19, 1e+20, 1e+21], "seebeck_coefficient_microvolt_per_K": {"300 K": [805, 606, 408, 208], "600 K": [840, 641, 443, 242], "900 K": [867, 669, 470, 271]}, "seebeck_coefficient_with_scattering_by_density_of_states_microvolt_per_K": {"300 K": [790, 592, 395, 208], "600 K": [857, 659, 460, 263], "900 K": [895, 696, 498, 300]}, "seebeck_coefficient_by_axis_microvolt_per_K": {"a": {"300 K": [798, 599, 401, 200], "600 K": [827, 628, 429, 228], "900 K": [850, 652, 453, 253]}, "b": {"300 K": [815, 617, 418, 217], "600 K": [851, 652, 454, 253], "900 K": [879, 681, 482, 284]}, "c": {"300 K": [747, 549, 351, 157], "600 K": [813, 614, 416, 219], "900 K": [841, 642, 444, 245]}}, "conductivity_over_relaxation_time_1e18_per_ohm_m_s": {"300 K": [0.0028, 0.028, 0.28, 2.7], "600 K": [0.0021, 0.021, 0.2, 2.0], "900 K": [0.0017, 0.017, 0.17, 1.6]}, "conductivity_over_relaxation_time_by_axis_1e18_per_ohm_m_s": {"a": {"300 K": [0.0037, 0.037, 0.37, 3.5], "600 K": [0.0025, 0.025, 0.25, 2.4], "900 K": [0.002, 0.02, 0.2, 1.9]}, "b": {"300 K": [0.0044, 0.044, 0.44, 4.3], "600 K": [0.0035, 0.035, 0.34, 3.3], "900 K": [0.003, 0.03, 0.3, 3.0]}, "c": {"300 K": [0.0003, 0.003, 0.029, 0.23], "600 K": [0.00016, 0.0016, 0.016, 0.14], "900 K": [0.00012, 0.0012, 0.012, 0.11]}}, "fermi_level_below_the_valence_band_top_eV": {"300 K": [-0.19, -0.13, -0.07, 0.0], "600 K": [-0.42, -0.3, -0.18, -0.06], "900 K": [-0.66, -0.48, -0.31, -0.12]}, "conductivity_mass_in_electron_masses": {"300 K": [10, 10, 10, 11], "600 K": [14, 14, 14, 14], "900 K": [17, 17, 17, 17]}, "seebeck_mass_in_electron_masses": {"300 K": [11, 11, 11, 10], "600 K": [7.3, 7.3, 7.3, 6.9], "900 K": [6.0, 6.0, 6.0, 5.8]}, "highest_power_factor_over_relaxation_time_1e10_W_per_m_K2_s": {"300 K": 12, "600 K": 12, "900 K": 12}, "doping_at_that_power_factor_per_cm3": {"300 K": 1e+21, "600 K": 1e+21, "900 K": 1e+21}, "seebeck_coefficient_at_that_power_factor_microvolt_per_K": {"300 K": 208, "600 K": 242, "900 K": 271}, "gap_of_these_bands_eV": 5.15}, "ground_state": {"method": "r²SCAN+rVV10", "program": "dft", "energy_above_hull_meV_per_atom": 293, "magnetic_order": "none"}, "notes_on_the_results": {"notes": ["The holes are so heavy that they may hop rather than move in bands, which the calculation assumes.", "The bands have a gap of 5.15 eV, against a gap of 5.15 eV without spin–orbit coupling.", "Within 0.3 eV of their top, the valence bands have maxima at the zone-boundary point k = (0, 0.5, 0.5) (one valley, shared by 2 bands), at the zone-boundary point k = (0, 0.5, 0) (one valley, shared by 2 bands, 0.02 eV lower), at the zone-boundary point k = (0.5, 0, 0) (one valley, 0.03 eV lower), at the zone-boundary point k = (0.5, 0, 0.5) (one valley, 0.18 eV lower) and further off at other points. Here k is in the reciprocal axes of the conventional cell. Valleys with a barrier of under 15 meV between them count as one.", "The values without an axis are for grains of all orientations side by side. It can conduct under 5% as well along c as it does at best, so the coefficient there is of little use.", "The highest power factor is sought among the dopings of 10¹⁷ to 10²¹ per cm³ that give the coefficient the carriers' own sign, and leave the Fermi level within 0.5 eV of the gap. At 300, 600 and 900 K it is still rising at one of those limits."]}, "run_times": {"this_property": ["r²SCAN single point (44 atoms, 18 k-points): 30 s on 4 vCPUs (Intel Xeon).", "r²SCAN single point (44 atoms, 72 k-points): 10 s on 16 vCPUs (Intel Xeon).", "r²SCAN single point with band energies, 3 runs (44 atoms, 18 k-points): from 20 s (bands at 6 k-points) to 31 s (bands at 56 k-points) on 16 vCPUs, summing to 78 s.", "r²SCAN+SOC single point with band energies, 3 runs (44 atoms, 18 k-points): from 3.8 min (bands at 20 k-points) to 27 min (bands at 98 k-points) on 16 vCPUs, summing to 41 min.", "BoltzTraP2, band interpolation and Boltzmann transport (44 atoms, 33 bands, 104 irreducible k-points): 7 s on 4 vCPUs (Intel Xeon).", "BoltzTraP2, band interpolation and search for valleys (44 atoms, 33 bands, 104 irreducible k-points): 3 s on 4 vCPUs (Intel Xeon).", "Together these used 11 vCPU-hours."]}}